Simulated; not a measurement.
{"formula": "La3ZnGaSe7", "space_group": "P6_3", "property": "point defect", "of": {"defect": "Zr on La's site"}, "method": {"name": "HSE06 supercell at one k-point, with the atoms held where r²SCAN+rVV10 left them after a search in PBEsol, and corrected for its size", "program": "VASP 6.6.1, with our DFT code for the band gap and the permittivities, and pydefect 0.10.1 for the correction"}, "notes": ["Charges from +1 to −3 were calculated, in a supercell of 48 atoms whose images lie 10.6 Å apart. There, at one mean-value k-point, away from Γ, VASP relaxed 21 defect structures with PBEsol, and then, with r²SCAN+rVV10, the best at each charge that the defect held. A relaxation stops, often at its first step in the second functional, once it is predicted to gain under 4 meV more in the first or 8 meV in the second, and that gain is counted. One that runs out of steps may have up to 50 meV left. The size correction (after Kumagai and Oba) uses a static permittivity of 15.5 to 16.6 by axis.", "VASP then ran HSE06 on five of the defect's structures and on the perfect cell, with the atoms held. Those are the states that were stable in r²SCAN or might become so, with any other spin that lay lowest in PBEsol but that neither of the two could hold, and the hybrid hasn't tested any other charge. The valence-band top is the perfect cell's highest level, moved by r²SCAN's step from its k-point to the true top, and the gap of 2.5 eV is HSE06's by our DFT code.", "Only the nearest neighbours are listed, so longer bonds may be left out.", "The remaining notes are on the crystal's structure and ground state.", "The gap in r²SCAN+rVV10 is typically 20 to 30% too narrow, by our tests."], "caution": "Some of these results are doubtful; see the notes after them.", "structure": {"cell": {"a": 10.616, "c": 6.366}, "sites": [["La", "6c", 0.1458, 0.3744, 0], ["Zn", "2a", 0, 0, 0.4359], ["Ga", "2b", "1/3", "2/3", 0.5872], ["Se", "2b", "1/3", "2/3", 0.2146], ["Se", "6c", 0.0934, 0.5736, 0.7328], ["Se", "6c", 0.1007, 0.2547, 0.4677]], "relaxed_in": "r²SCAN+rVV10", "starting_structure": "a guess, made by putting other elements into another crystal's structure, and relaxing or resizing it with learned potentials"}, "values": {"host_band_gap_eV": 2.45, "stable_charges": null, "transition_levels": [{"charges": "+1/0", "above_valence_band_eV": 1.5, "below_conduction_band_eV": 0.95}, {"charges": "0/-2", "above_valence_band_eV": null, "below_conduction_band_eV": null}]}, "ground_state": {"method": "r²SCAN+rVV10", "program": "our DFT code", "energy_above_hull_meV_per_atom": 0, "magnetic_order": "none"}, "notes_on_the_results": {"notes": ["At a charge of −1 it was run only without spin, between two states that have spin. So a lower state there may have been missed, and the level that skips it isn't settled.", "As the Fermi level rises through the gap, the defect's charge seems to go from +1 to 0, then −2. (+1/0) lies 1.50 eV above the valence-band top and 0.95 eV below the conduction-band bottom. (0/−2) isn't settled, and came out 2.08 eV above the valence-band top and 0.38 eV below the conduction-band bottom. It takes more than one electron at once (negative U), and there the charge −1 lies 0.12 eV higher.", "Counting from the valence-band top, the study from r²SCAN+rVV10's energies, in the same gap, has (+1/0) at 1.50 eV; (0/−2) at 1.95 eV.", "At a charge of +1, it has 8 Se at 2.78 to 3.72 Å and 1 Zn at 3.42 Å, where La had 8 Se at 2.98 to 3.57 Å and 1 Zn at 3.49 Å. At a charge of 0, with one unpaired electron and 89% of the atoms' spin on one Zr, it has 7 Se at 2.85 to 3.06 Å and 1 Zn at 3.49 Å, where La had 8 Se at 2.98 to 3.57 Å and 1 Zn at 3.49 Å (of which 1 Se is now 3.78 Å away). At a charge of −2, with one unpaired electron and 88% of the atoms' spin on one Zr, it has 8 Se at 2.77 to 3.60 Å and 1 Zn at 3.46 Å, where La had 8 Se at 2.98 to 3.57 Å and 1 Zn at 3.49 Å.", "Where Zr has a partly filled d or f shell, its levels are less sure, since its structures and spins come from semilocal functionals, and a hybrid too can misplace such a shell. Much of the conduction-band bottom lies on La, whose 4f levels r²SCAN+rVV10 misplaces, so the defect's levels are less sure than usual.", "HSE06 often makes so wide a gap too narrow, by a few tenths of an eV or, in the widest, by over 2 eV, so levels may lie further from one edge or both than is given, and one just inside the true gap may be missed."], "on_the_method": {"known_error": "Twenty donors' levels were 0.13 eV from measured ones on average, but the eight deeper than 0.1 eV were 0.3 off and the worst 1.2."}}, "run_times": {"this_property": ["Our DFT code, r²SCAN single point (24 atoms, 36 k-points): 31 s on 4 vCPUs (AMD EPYC).", "Our DFT code, r²SCAN single point (24 atoms, 96 k-points): 16 s on 16 vCPUs (AMD EPYC).", "Our DFT code, r²SCAN single point with band energies, 2 runs (24 atoms, 36 k-points): 29 s (bands at 37 k-points) and 53 s (bands at 55 k-points) on 16 vCPUs (AMD EPYC).", "Our DFT code, r²SCAN single point with band energies, 2 runs (24 atoms): 40 s (36 k-points, bands at 6 k-points) and 63 s (45 k-points, bands at 4 k-points) on 4 vCPUs.", "Our DFT code, HSE06 single point with band energies (24 atoms, 36 k-points, bands at 3 k-points): 8.3 min on 32 vCPUs (Intel Xeon).", "Our DFT code, r²SCAN DFPT Γ-point phonons, permittivity and Born charges with their ground state (24 atoms, 45 k-points, further k-points of its own for the field's response): 7.8 min on 16 vCPUs (Intel Xeon).", "pydefect, finite-size charge corrections, 26 runs: 2 to 3 s each on 4 vCPUs (AMD EPYC), summing to 59 s.", "Its runs, timed or not, include those on the perfect crystal, and the semilocal search for the defect's structures."]}}